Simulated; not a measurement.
{"formula": "FeCo2Al4", "space_group": "I4/mmm", "property": "magnetic ground state among collinear orders", "method": {"name": "r²SCAN", "program": "dft", "known_error": "On metals of V to Ni other than oxides and halides in our tests, it told rightly whether a magnet has a net moment or is an antiferromagnet in 82 of 96, made strong magnets' net moments 14% too large on average, and gave moments to 13 of 22 that have no magnetic order. Its competing phases and elements may have used one too. Put on one zero, their energies agreed within 0.13 meV per atom in nine of ten, but about one magnetic run in fifty ended in another state."}, "notes": ["The moments are spins alone, and a site's is that within a sphere whose radius is about 0.4 of its atom's shortest bond.", "Moments that are too large can reverse the polarisation's sign, as they do in iron.", "r²SCAN puts the magnetic metals Cr, Fe and Co too low in energy beside many of their compounds, so one that has been made can seem unstable, most of all where that element is among its competing phases.", "In our tests r²SCAN made most magnetic metals' net moments too large, a few by over half. A weak moment can be several times too large, and even a large one may not be real."], "caution": "Some of these results are doubtful; see the notes after them.", "values": {"magnetic_order": "ferrimagnetic", "kind_of_order_is_decided_in_this_method": true, "net_moment_μB_per_formula_unit": 0.22, "magnetisation_T": 0.028, "site_moments_μB": {"Fe": -1.49, "Co": 0.87}, "spin_polarisation_at_fermi_level_percent": -48, "list_of_orders": [{"order": "the ground state's order (spins opposed in all of the Co–Fe pairs at 2.82 Å, none of the Co–Co pairs at 3.99 Å and none of the Fe–Fe pairs at 4.91 Å)", "energy_meV_per_magnetic_atom": 0}, {"order": "spins opposed in half of the Co–Fe pairs at 2.82 Å, half of the Co–Co pairs at 3.99 Å and half of the Fe–Fe pairs at 4.91 Å (0.5 μB on Fe and 0.3 μB on Co)", "energy_meV_per_magnetic_atom": 59}, {"order": "spins opposed in all of the Co–Co pairs at 3.99 Å (no moment on Fe and 0.2 μB on Co)", "energy_meV_per_magnetic_atom": 59}]}, "structure": {"cell": {"a": 5.644, "c": 5.737}, "sites": [["Fe", "2a", 0, 0, 0], ["Co", "4c", 0, 0.5, 0], ["Al", "8f", 0.25, 0.25, 0.25]], "relaxed_in": "r²SCAN", "starting_structure": "a calculated one from the Alexandria database"}, "ground_state": {"method": "r²SCAN", "program": "dft", "energy_above_hull_meV_per_atom": 90}, "notes_on_the_results": {"notes": ["By their coarse meshes of k-points, the list's energies can be several meV off.", "The polarisation is averaged over about 0.1 eV, and is negative since it favours the minority spin.", "Spins are opposed in all of the Co–Fe pairs at 2.82 Å and in none of the Co–Co pairs at 2.87 Å.", "This is the lowest state found from 14 collinear starts. The list's distances and energies, per Fe or Co atom, are from rougher runs with fewer k-points, on the structure relaxed from parallel spins. Some spins of a parallel start turned over by themselves, so there is no relaxed parallel state to compare with. The list leaves out further states, from +60 up."]}}